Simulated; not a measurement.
{"formula": "Sc6SiS4", "space_group": "Cmcm", "property": "band gap", "method": {"name": "HSE06, without phonons or spin–orbit coupling", "program": "dft", "known_error": "In our tests HSE06 closed several narrow gaps, of up to 0.3 eV, and an optical one of 0.75 eV. A zero can also be false where the real crystal has a lower symmetry."}, "notes": ["The calculation keeps the crystal's symmetry, so it could miss a gap that needs orbitals or charges to order, or atoms to pair."], "caution": "The crystal's structure or ground state is in some doubt; see the notes after the results.", "structure": {"cell": {"a": 3.703, "b": 12.047, "c": 18.392}, "sites": [["Sc", "4a", 0, 0, 0], ["Sc", "4c", 0, 0.169, 0.25], ["Sc", "8f", 0, 0.2732, 0.5879], ["Sc", "8f", 0, 0.4501, 0.166], ["Si", "4c", 0, 0.8312, 0.25], ["S", "8f", 0, 0.0884, 0.1253], ["S", "8f", 0, 0.3611, 0.0412]], "relaxed_in": "r²SCAN", "starting_structure": "a calculated one from the Alexandria database"}, "values": {"band_gap_eV": 0.0}, "ground_state": {"method": "r²SCAN", "program": "dft", "energy_above_hull_meV_per_atom": 18, "band_gap_eV": 0.0, "magnetic_order": "none", "kind_of_order_is_decided_in_this_method": false}, "notes_on_the_results": {"notes": ["The remaining notes are on the crystal's structure and ground state.", "The magnetic order is undecided, since the lowest states are too close to rank with confidence."]}, "run_times": {"this_property": ["HSE06 single point with band energies (22 atoms, 54 k-points, bands at 16 k-points): 6.2 min on 32 vCPUs (AMD EPYC)."]}}